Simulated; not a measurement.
{"step": "SiI* + H* → HI* + Si*", "face": "NiSi₂(111)", "about": "Part of a network of reactions for the thermal atomic layer deposition of NiSi2 on itself. The slab was cut from the crystal at rev-vdW-DF2's lattice (a = 5.437 Å), and is 10.9 Å thick, with its lowest 50% of atoms held and Si outermost. In rev-vdW-DF2 it had the lowest surface energy of 18 endings of 9 low-index faces that aren't polar, each in its smallest cell, at chemical potentials midway between those of the film's equilibria with its two neighbouring solids. In rev-vdW-DF2's tests of this slab with Cl, CO and an adatom, a finer k-mesh than the energies' moved an energy of adsorption by up to 0.02 eV (2.5%), a wider cell (where the site was the same) by 0.009 eV (1.1%), and more held layers by 0.01 eV (1.2%), where the percentages are of those energies' mean size.", "method": "Plane-wave PAW DFT in our DFT code. rev-vdW-DF2 made the structures and vibrations, from starts that learned potentials proposed, and r²SCAN+rVV10, optB88-vdW and RPBE are single points on those structures. optB88-vdW is close kin to rev-vdW-DF2, so their agreement shows little, and RPBE has no dispersion, so it binds large fragments too weakly. A star marks what is adsorbed. Each fragment is alone in its cell on a clean face, where a film that grows is crowded and rough. Energies are electronic, with no zero-point energy unless they say so. The slab is Ni36Si72, with its lowest 54 atoms held, in a cell of 1.15 nm² by 27.5 Å, with a dipole correction. Its k-mesh is 2×2 shifted for structures and 3×3 shifted for energies, which are extrapolated from a Gaussian smearing of 0.2 eV. Each energy had a search for lower electronic states. rev-vdW-DF2's also tested for a magnet, and the other methods have spin only where it found one. Wavenumbers are with the slab held still, so by the reduced mass the stretch of a bond to one of its atoms is too low, by up to about half where that atom is much the lighter. Reactants and products are each at their lowest found, and apart, from runs that aren't among those timed here. Atoms count as bonded within 1.22 times the sum of their covalent radii plus 0.1 Å, and hollows of different stacking aren't told apart.", "search": "The learned potential PET-MAD began 36 scans and 80 guesses with the bonds half made, and refined the lowest, which it also tried at 24 other places. Another learned potential climbed from 32 copies of the lowest tops. DFT tried 2 of the lowest paths, and a lower one may exist. Moves between sites and conformers are taken to be faster than the step. One calculator jumped between all these structures, which is the likely cause of any warning on its trajectory's energy.", "known_errors": ["Against 15 barriers of small molecules on Ru, Rh, Ir and NiAl, derived from measurements (three are those of functionals that match molecular beams, one of them RPBE), the mean absolute error was 0.41 eV (46% of the mean size) in rev-vdW-DF2, 0.50 (55%) in r²SCAN+rVV10, 0.35 (39%) in optB88-vdW and 0.16 (18%) in RPBE. On average rev-vdW-DF2 put the 7 from the gas 0.56 eV (77%) too low, the 5 splittings on the surface 0.29 eV (31%) too low and the 3 recombinations 0.28 eV (22%) too high. In rev-vdW-DF2, 29 differences between them of over 0.2 eV (0.87 on average) were 58% off, and 86% had the right sign. So rev-vdW-DF2 missed our pass mark (0.2 eV and 25%, with differences under 50% off and 85% right in sign). RPBE met it. Trends between faces are barely tested. No measured case had a halogen, a precursor or a large ligand, or was on Mo or a silicide.", "A random 162 steps were searched again on PET-MAD alone, about three times as hard and from another seed. In rev-vdW-DF2 its top was over 0.1 eV lower (about 14% of a typical barrier) in 24, and that much higher in 11. Only 10 of the lower ones were converged saddles that lead to the products, and those were at most 0.5 eV lower.", "As a test of the program alone, VASP made r²SCAN+rVV10 single points on the same structures for 1099 steps of smaller fragments without spin. Its barriers differed from our DFT code's by a mean 0.004 eV (0.6% of their mean size), and by at most 0.03."], "outcome": "The top is a saddle that was converged on DFT's forces, with a negative curvature along its mode. DFT relaxations from its two sides gave the structures before and after it. Those could stop at 0.05 eV/Å, so either may be a shelf and no true minimum.", "top_above_the_reactants_eV": {"rev-vdW-DF2": 0.98, "r²SCAN+rVV10": 1.22, "optB88-vdW": 0.95, "RPBE": 0.9, "range": "0.32 eV, 32% of their mean size (0.27 eV without RPBE)"}, "reaction_energy_eV": {"rev-vdW-DF2": 0.98, "r²SCAN+rVV10": 1.2, "optB88-vdW": 0.97, "RPBE": 0.85, "range": "0.35 eV, 35% of their mean size (0.23 eV without RPBE)", "signs": "agree"}, "rates": {"about": "By transition-state theory, at kT/h over the highest in free energy of the top and the two sides, with no tunnelling, diffusion or count of equivalent paths. Where two fragments meet, a constant is per site, and is to be multiplied by both coverages. The adsorbate's atoms vibrate harmonically on a rigid slab, with imaginary modes and those under 50 cm⁻¹ raised to that, which understates the entropy of what is loosely bound.", "°C": [200, 300, 400], "forward": {"rev-vdW-DF2_zero_point_change_to_the_top_eV": -0.1, "rev-vdW-DF2_prefactor_over_the_top_at_300_°C_per_s": "2.3e+12", "log10_rate_constant_per_s": {"rev-vdW-DF2": [2.9, 4.6, 5.8], "r²SCAN+rVV10": [0.4, 2.5, 4.0], "optB88-vdW": [3.2, 4.8, 6.0], "RPBE": [3.7, 5.3, 6.4], "range": [3.3, 2.8, 2.4], "range_without_RPBE": [2.8, 2.3, 2.0]}}, "backward": {"rev-vdW-DF2_zero_point_change_to_the_top_eV": -0.06, "rev-vdW-DF2_prefactor_over_the_top_at_300_°C_per_s": "5.9e+11", "log10_rate_constant_per_s": {"rev-vdW-DF2": [12.5, 12.3, 12.3], "r²SCAN+rVV10": [12.3, 12.2, 12.1], "optB88-vdW": [12.6, 12.5, 12.4], "RPBE": [11.9, 11.9, 11.9], "range": [0.7, 0.6, 0.5], "range_without_RPBE": [0.3, 0.3, 0.3]}}}, "in_rev-vdW-DF2": {"apart": {"SiI*": "Si to 1 Ni and 2 Si; I to 1 Si", "H*": "H to 1 Si", "HI*": "no bond to the slab", "Si*": "Si to 1 Ni and 3 Si"}, "along_the_path": {"before": {"eV_against_the_top_on_the_structures_mesh": -0.87, "parting_Si1–I2_Å": 2.49, "forming_I2–H3_Å": 4.99, "bonded": "Si to 1 Ni and 3 Si; H to 1 Si"}, "top": {"eV_against_the_top_on_the_structures_mesh": 0.0, "parting_Si1–I2_Å": 3.47, "forming_I2–H3_Å": 1.94, "bonded": "Si to 1 Ni and 3 Si; H to 1 Si"}, "after": {"eV_against_the_top_on_the_structures_mesh": -0.03, "parting_Si1–I2_Å": 4.13, "forming_I2–H3_Å": 1.76, "bonded": "Si to 1 Ni and 3 Si; H to 1 Si"}}, "at_the_top": {"bonds_to_the_slab_Å": {"Si1–Si(s)": [2.5, 2.51, 2.57], "Si1–Ni(s)": [2.5], "H3–Si(s)": [1.71]}, "own_bonds_Å": {"I2–H3": 1.94}, "bader_charge_e": -0.2, "bader_charges_e": {"Si1": 0.22, "I2": -0.23, "H3": -0.2}, "work_function_eV": {"clean": 4.74, "with_it": 5.43}, "d_band_centre_of_the_bonded_atoms_when_clean_eV": -2.67, "largest_move_of_a_slab_atom_Å": 0.25, "wavenumbers_cm-1": "62i 15 86 141 208 246 404 486 750", "structure_Å": "Si1 0.00 0.00 1.52; I2 0.02 -2.93 3.38; H3 0.01 -3.93 1.71; Ni(s) 0.01 0.05 -0.98; Si(s) 0.01 2.17 0.14; Si(s) 1.84 -1.01 0.15; Si(s) -1.83 -1.01 0.15; Si(s) 0.01 -4.36 0.06"}}, "run_times": ["a search for a fragment's poses with the learned potential PET-MAD (110 atoms): 161 s on 16 vCPUs (AMD EPYC).", "a search for a step's saddles with the learned potential PET-MAD (111 atoms): 3,923 s on 16 vCPUs (AMD EPYC).", "rev-vdW-DF2 search for a saddle and its ends in our DFT code, with the learned potential PET-MAD choosing the steps, 2 runs (111 atoms): 381 to 839 s each on 16 vCPUs (AMD EPYC, Intel Xeon).", "rev-vdW-DF2 relaxation of a slab in our DFT code (108 atoms): 33 s on 16 vCPUs (AMD EPYC).", "rev-vdW-DF2 single point on a slab in our DFT code, with a search for lower electronic states, 3 runs (108 to 111 atoms): 26 to 353 s each on 16 vCPUs (AMD EPYC, Intel Xeon).", "r²SCAN+rVV10 single point on a slab in our DFT code, with a search for lower electronic states, 2 runs (108 to 111 atoms): 128 to 162 s each on 16 vCPUs (AMD EPYC).", "optB88-vdW single point on a slab in our DFT code, with a search for lower electronic states, 2 runs (108 to 111 atoms): 47 to 66 s each on 16 vCPUs (AMD EPYC).", "RPBE single point on a slab in our DFT code, with a search for lower electronic states, 2 runs (108 to 111 atoms): 45 to 61 s each on 16 vCPUs (AMD EPYC).", "searches for saddles and their ends with a learned potential, and not DFT (111 atoms): 6 s on one shared H100.", "rev-vdW-DF2 force constants of an adsorbate by finite differences in our DFT code (111 atoms): 421 s on 16 vCPUs (Intel Xeon)."]}